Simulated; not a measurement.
{"formula": "CuTaNbS4", "space_group": "P3m1", "property": "one free layer's structure and bands, and the energy to peel it off the crystal", "method": {"name": "r²SCAN+rVV10", "program": "dft", "known_error": "In our tests its exfoliation energies lay within the wide scatter of measurements for three crystals and 35% under the one measurement for a fourth, and of gapless layers only graphene has been compared, whose work function it put 0.3 eV too low."}, "notes": ["The layer is polar, so its work functions are for its lower face and then its upper one, by the heights in its structure.", "The layer's values leave out spin–orbit coupling.", "The shortest contact between the crystal's layers is S–S.", "The layer was relaxed with about 14 Å of vacuum between its images, keeping its symmetry, and wasn't tested for distortions or unstable vibrations. Its cell is converged to about 0.3% by its stress, with any steps made between relaxations in fixed cells.", "The space group and the ground state are the bulk crystal's, as are the sizes of the errors in the later notes, though their warnings about the method hold for the layer too."], "caution": "Some of these results are doubtful; see the notes after them.", "values": {"exfoliation_energy_meV_per_Å2": 24.7, "exfoliation_energy_meV_per_atom": 34, "exfoliation_energy_from_a_better_stacking_meV_per_Å2": 26.4, "layer_band_gap_eV": 0.0, "layer_states_at_fermi_level_per_eV_per_atom": 0.31, "layer_work_function_eV": [6.09, 5.86], "layer_step_in_vacuum_level_eV": 0.23, "layer_magnetic_order": "none", "layer_thickness_between_outermost_nuclei_Å": 9.62, "layer_strain_when_freed_percent": 0.0, "layer_spacing_in_the_crystal_Å": 12.67, "shortest_contact_between_layers_Å": 3.61}, "structure": {"free_layer": {"layer_group_in_its_standard_setting": "p3m1", "cell": {"a": 3.358, "b": 3.358, "gamma": 120.0}, "columns": ["element", "x", "y", "height_Å"], "atoms": [["Cu", 0.3333, 0.6667, -0.433], ["Ta", 0.0, 0.0, 3.305], ["Nb", 0.3333, 0.6667, -3.292], ["S", 0.0, 0.0, -4.811], ["S", 0.0, 0.0, -1.681], ["S", 0.3333, 0.6667, 1.751], ["S", 0.3333, 0.6667, 4.811]], "relaxed_in": "r²SCAN+rVV10"}, "bulk_crystal": {"cell": {"a": 3.358, "c": 12.668}, "sites": [["Cu", "1a", 0, 0, 0], ["Ta", "1b", "1/3", "2/3", 0.2951], ["Nb", "1a", 0, 0, 0.7744], ["S", "1a", 0, 0, 0.1723], ["S", "1a", 0, 0, 0.414], ["S", "1b", "1/3", "2/3", 0.6543], ["S", "1b", "1/3", "2/3", 0.9015]], "relaxed_in": "r²SCAN+rVV10", "starting_structure": "a calculated one, made by putting other elements into a structure from the Materials Project or the Crystallography Open Database and relaxing it with the learned potential PET-OMat"}}, "ground_state": {"method": "r²SCAN+rVV10", "program": "dft", "energy_above_hull_meV_per_atom": 32, "magnetic_order": "none"}, "notes_on_the_results": {"notes": ["By an estimate from runs of rigid layers, the crystal would gain 1.7 meV/Å² by sliding its layers to another stacking."]}, "run_times": {"this_property": ["r²SCAN+rVV10 single point, 7 runs (7 atoms): from 12 s to 47 s (both of those: 1,734 k-points) on 16 vCPUs (AMD EPYC), summing to 2.4 min.", "r²SCAN+rVV10 single point, 2 runs (7 atoms, 289 k-points, cell with vacuum): 10 to 31 s each on 4 vCPUs (AMD EPYC).", "r²SCAN+rVV10 relaxation in a fixed cell, 2 runs (7 atoms, 289 k-points, cell with vacuum, 4 steps): 8 to 11 s each on 16 vCPUs (AMD EPYC).", "r²SCAN+rVV10 single point with band energies (7 atoms, 289 k-points, bands at 131 k-points, cell with vacuum): 17 s on 16 vCPUs (AMD EPYC).", "Together these used 50 vCPU-minutes."]}}